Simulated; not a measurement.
{"formula": "La6CoCl11", "space_group": "P4_2/n", "property": "orbital make-up of the electronic states", "method": {"name": "r²SCAN+rVV10, with Löwdin's projections of the states", "program": "our DFT code", "known_error": "In our tests on 61 crystals, our DFT code and VASP agreed within 0.05 eV on a centre and 1 point on a share nine times in ten, but another choice of orbitals often changes a share by 10 to 60% of itself, and typically moves a centre by 0.1 eV, or by 0.3 for an early metal's d and 0.7 for a metal's p."}, "notes": ["Our DFT code projects the states on free atoms' orbitals, made orthogonal by Löwdin's method, and our own script averages over energy, so counts and shares are approximate.", "A shell's centre is the mean energy of the middle 80% of its filled states, over all its element's atoms, and its marks are the means around their 10% and 90% points. Its count includes its share of the bonds, so a formally empty shell has one too.", "Energies are from the valence-band top, and states are counted down to −12 eV, or −17 for La 5d and Cl 3p. A shell may have gaps between its marks, so its centre is a mean and needn't be a level. Weight in a distant band can pull a mark far out, and the centre too.", "The shares of the highest filled and the lowest empty state are means over any states that are degenerate with them. Those within 0.3 eV can differ, since a flatter band nearby can outweigh that state.", "The rest of the states lies in shells that aren't named, such as most elements' outer s, or in no orbital, as between the atoms. Most metals' empty p shells aren't projected on, so their neighbours' counts and shares take in part of that weight.", "The d shell of La is wide enough to take in part of the neighbours' states, so its weight in the filled states can be too high.", "The f shell of La is empty in the free atom, so its count is mixed in from other states, and its weight in the filled states depends much on the projection.", "r²SCAN puts the empty f levels of La too low, so their share of the lowest empty states can be too high.", "The remaining notes are on the crystal's structure and ground state.", "A real form can lie above another if it is made at high pressure or temperature. DFT can also misrank two forms, as r²SCAN puts rutile above anatase, and hcp Co above bcc."], "caution": "The crystal's structure or ground state is in some doubt; see the notes after the results.", "structure": {"origin_choice": 2, "cell": {"a": 11.34, "c": 14.352}, "sites": [["La", "8g", 0.0024, 0.6382, 0.3729], ["La", "8g", 0.0155, 0.6901, 0.6475], ["La", "8g", 0.0184, 0.2652, 0.9942], ["Co", "4c", 0, 0, 0], ["Cl", "4e", 0.75, 0.25, 0.4247], ["Cl", "4f", 0.25, 0.25, 0.1229], ["Cl", "4f", 0.25, 0.25, 0.6092], ["Cl", "8g", 0.0036, 0.8528, 0.4872], ["Cl", "8g", 0.0091, 0.7964, 0.2016], ["Cl", "8g", 0.0232, 0.0649, 0.2876], ["Cl", "8g", 0.1117, 0.7441, 0.8416]], "relaxed_in": "r²SCAN+rVV10", "starting_structure": "a calculated one from the Materials Project"}, "values": {"filled_shells": {"La 5d": {"electrons_per_atom": 1.7, "centre_eV": -3.17, "lower_mark_eV": -7.2, "upper_mark_eV": -0.1}, "La 4f": {"electrons_per_atom": 0.2, "centre_eV": -2.63, "lower_mark_eV": -5.8, "upper_mark_eV": -0.1}, "Co 3d": {"electrons_per_atom": 7.8, "centre_eV": -1.48, "lower_mark_eV": -1.9, "upper_mark_eV": -1.0}, "Cl 3p": {"electrons_per_atom": 5.4, "centre_eV": -5.31, "lower_mark_eV": -6.5, "upper_mark_eV": -4.2}}, "shares_within_0.3_eV_of_the_valence_band_top_percent": {"La 5d": 75, "La 4f": 7, "Cl 3p": 4, "the rest": 14}, "shares_within_0.3_eV_of_the_conduction_band_bottom_percent": {"La 5d": 51, "La 4f": 36, "Cl 3p": 3, "Co 3d": 2, "the rest": 9}, "shares_of_the_highest_filled_state_percent": {"La 5d": 72, "La 4f": 10, "Cl 3p": 5, "the rest": 12}, "shares_of_the_lowest_empty_state_percent": {"La 5d": 62, "La 4f": 24, "Cl 3p": 3, "the rest": 12}}, "ground_state": {"method": "r²SCAN+rVV10", "program": "our DFT code", "energy_above_hull_meV_per_atom": 17, "magnetic_order": "none"}, "notes_on_the_results": {"notes": ["The remaining notes are on the crystal's structure and ground state.", "The crystal lies 17 meV per atom above another structure of this formula, one built by analogy with a form of Pr₆IrCl₁₁, in space group C2/m.", "At its size, the gap in r²SCAN+rVV10 is typically 20 to 40% too narrow, by our tests, and can be under half the real one."]}, "run_times": {"this_property": ["Our DFT code, r²SCAN+rVV10 single point with density of states (72 atoms, 3×3×3 k-mesh, 100-point k-mesh for the density of states): 8.1 min on 16 vCPUs (Intel Xeon)."]}}